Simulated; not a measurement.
{"step": "CHNH2* → CNH2* + H*", "face": "δ-Ni₂Si(100)", "about": "Part of a network of reactions for the thermal atomic layer deposition of Ni2Si on itself. The slab was cut from the crystal at rev-vdW-DF2's lattice (a = 5.016, b = 3.715, c = 7.040 Å), and is 6.9 Å thick, with its lowest 44% of atoms held and Ni outermost. In rev-vdW-DF2 it had the lowest surface energy, by only 1 to 3%, of 57 endings of 9 low-index faces that aren't polar, each in its smallest cell, at chemical potentials midway between those of the film's equilibria with its two neighbouring solids. In rev-vdW-DF2's tests of this slab with Cl, CO and an adatom, a finer k-mesh than the energies' moved an energy of adsorption by up to 0.007 eV (0.5%), a wider cell (where the site was the same) by 0.009 eV (0.7%), and more held layers by 0.07 eV (5.0%), where the percentages are of those energies' mean size. The film is taken to be this form of the crystal, though it may grow in another, or be amorphous.", "method": "Plane-wave PAW DFT in our DFT code. rev-vdW-DF2 made the structures and vibrations, from starts that learned potentials proposed, and r²SCAN+rVV10, optB88-vdW and RPBE are single points on those structures. optB88-vdW is close kin to rev-vdW-DF2, so their agreement shows little, and RPBE has no dispersion, so it binds large fragments too weakly. A star marks what is adsorbed. Each fragment is alone in its cell on a clean face, where a film that grows is crowded and rough. Energies are electronic, with no zero-point energy unless they say so. The slab is Ni48Si24, with its lowest 32 atoms held, in a cell of 1.05 nm² by 22.5 Å, with a dipole correction. Its k-mesh is 2×2 shifted for structures and 3×3 for energies, which are extrapolated from a Gaussian smearing of 0.2 eV. Each energy had a search for lower electronic states. rev-vdW-DF2's also tested for a magnet, and the other methods have spin only where it found one. Wavenumbers are with the slab held still, so by the reduced mass the stretch of a bond to one of its atoms is too low, by up to about half where that atom is much the lighter. Reactants and products are each at their lowest found, and apart, from runs that aren't among those timed here. Atoms count as bonded within 1.22 times the sum of their covalent radii plus 0.1 Å, and hollows of different stacking aren't told apart.", "search": "The learned potential PET-MAD began 18 scans and 40 guesses with the bonds half made, and refined the lowest, which it also tried at 24 other places. Another learned potential climbed from 32 copies of the lowest tops. DFT tried 3 of the lowest paths, and a lower one may exist. Moves between sites and conformers are taken to be faster than the step. One calculator jumped between all these structures, which is the likely cause of any warning on its trajectory's energy.", "known_errors": ["Against 15 barriers of small molecules on Ru, Rh, Ir and NiAl, derived from measurements (three are those of functionals that match molecular beams, one of them RPBE), the mean absolute error was 0.41 eV (46% of the mean size) in rev-vdW-DF2, 0.50 (55%) in r²SCAN+rVV10, 0.35 (39%) in optB88-vdW and 0.16 (18%) in RPBE. On average rev-vdW-DF2 put the 7 from the gas 0.56 eV (77%) too low, the 5 splittings on the surface 0.29 eV (31%) too low and the 3 recombinations 0.28 eV (22%) too high. In rev-vdW-DF2, 29 differences between them of over 0.2 eV (0.87 on average) were 58% off, and 86% had the right sign. So rev-vdW-DF2 missed our pass mark (0.2 eV and 25%, with differences under 50% off and 85% right in sign). RPBE met it. Trends between faces are barely tested. No measured case had a halogen, a precursor or a large ligand, or was on Mo or a silicide.", "A random 162 steps were searched again on PET-MAD alone, about three times as hard and from another seed. In rev-vdW-DF2 its top was over 0.1 eV lower (about 14% of a typical barrier) in 24, and that much higher in 11. Only 10 of the lower ones were converged saddles that lead to the products, and those were at most 0.5 eV lower.", "As a test of the program alone, VASP made r²SCAN+rVV10 single points on the same structures for 1099 steps of smaller fragments without spin. Its barriers differed from our DFT code's by a mean 0.004 eV (0.6% of their mean size), and by at most 0.03."], "outcome": "The top is a saddle that was converged on DFT's forces, with a negative curvature along its mode. DFT relaxations from its two sides gave the structures before and after it. Those could stop at 0.05 eV/Å, so either may be a shelf and no true minimum.", "top_above_the_reactants_eV": {"rev-vdW-DF2": 0.77, "r²SCAN+rVV10": 0.81, "optB88-vdW": 0.83, "RPBE": 0.67, "range": "0.16 eV, 21% of their mean size (0.06 eV without RPBE)"}, "reaction_energy_eV": {"rev-vdW-DF2": 0.37, "r²SCAN+rVV10": 0.31, "optB88-vdW": 0.49, "RPBE": 0.47, "range": "0.18 eV, 44% of their mean size (0.18 eV without RPBE)", "signs": "agree"}, "rates": {"about": "By transition-state theory, at kT/h over the highest in free energy of the top and the two sides, with no tunnelling, diffusion or count of equivalent paths. Where two fragments meet, a constant is per site, and is to be multiplied by both coverages. The adsorbate's atoms vibrate harmonically on a rigid slab, with imaginary modes and those under 50 cm⁻¹ raised to that, which understates the entropy of what is loosely bound.", "°C": [200, 300, 400], "forward": {"rev-vdW-DF2_zero_point_change_to_the_top_eV": -0.17, "rev-vdW-DF2_prefactor_over_the_top_at_300_°C_per_s": "5.1e+13", "log10_rate_constant_per_s": {"rev-vdW-DF2": [7.2, 8.5, 9.3], "r²SCAN+rVV10": [6.7, 8.0, 9.0], "optB88-vdW": [6.5, 7.9, 8.8], "RPBE": [8.2, 9.3, 10.0], "range": [1.7, 1.4, 1.2], "range_without_RPBE": [0.7, 0.6, 0.5]}}, "backward": {"rev-vdW-DF2_zero_point_change_to_the_top_eV": -0.03, "rev-vdW-DF2_prefactor_over_the_top_at_300_°C_per_s": "3.7e+13", "log10_rate_constant_per_s": {"rev-vdW-DF2": [9.5, 10.3, 10.9], "r²SCAN+rVV10": [8.3, 9.3, 10.0], "optB88-vdW": [10.1, 10.8, 11.3], "RPBE": [11.6, 12.0, 12.3], "range": [3.3, 2.7, 2.3], "range_without_RPBE": [1.8, 1.5, 1.3]}}}, "in_rev-vdW-DF2": {"apart": {"CHNH2*": "C to 1 Ni and 1 Si; N to 1 Ni", "CNH2*": "C to 3 Ni and 1 Si; N to 1 Ni", "H*": "H to 2 Ni"}, "along_the_path": {"before": {"eV_against_the_top_on_the_structures_mesh": -0.58, "parting_C1–H2_Å": 1.1, "bonded": "C to 2 Ni"}, "top": {"eV_against_the_top_on_the_structures_mesh": 0.0, "parting_C1–H2_Å": 1.64, "bonded": "C to 2 Ni; H to 1 Ni"}, "after": {"eV_against_the_top_on_the_structures_mesh": -0.21, "parting_C1–H2_Å": 2.83, "bonded": "C to 2 Ni; H to 1 Ni and 1 Si"}}, "at_the_top": {"bonds_to_the_slab_Å": {"C1–Ni(s)": [1.83, 1.87], "H2–Ni(s)": [1.5]}, "own_bonds_Å": {"C1–N3": 1.32, "N3–H4": 1.02, "N3–H5": 1.02}, "bader_charge_e": -0.14, "bader_charges_e": {"C1": 0.27, "H2": -0.08, "N3": -1.15, "H4": 0.4, "H5": 0.42}, "work_function_eV": {"clean": 4.95, "with_it": 3.99}, "d_band_centre_of_the_bonded_atoms_when_clean_eV": -1.48, "largest_move_of_a_slab_atom_Å": 0.28, "wavenumbers_cm-1": "617i 44 189 277 367 413 505 533 551 1111 1405 1576 1913 3378 3490", "structure_Å": "C1 0.00 0.00 1.19; H2 -0.76 -1.38 1.63; N3 0.09 0.54 2.39; H4 -0.44 0.20 3.20; H5 0.66 1.38 2.52; Ni(s) 0.81 0.53 -0.41; Ni(s) -0.85 -1.24 0.14"}}, "run_times": ["a search for a fragment's poses with the learned potential PET-MAD (77 atoms): 266 s on 16 vCPUs (AMD EPYC).", "a search for a step's saddles with the learned potential PET-MAD (77 atoms): 1,466 s on 16 vCPUs (Intel Xeon).", "rev-vdW-DF2 search for a saddle and its ends in our DFT code, with the learned potential PET-MAD choosing the steps (77 atoms): 850 s on 16 vCPUs (Intel Xeon).", "rev-vdW-DF2 relaxation of a slab in our DFT code (72 atoms): 23 s on 16 vCPUs (AMD EPYC).", "rev-vdW-DF2 single point on a slab in our DFT code, with a search for lower electronic states, 3 runs (72 to 77 atoms): 21 to 419 s each on 16 vCPUs (AMD EPYC).", "r²SCAN+rVV10 single point on a slab in our DFT code, with a search for lower electronic states, 2 runs (72 to 77 atoms): 89 to 172 s each on 16 vCPUs (AMD EPYC, Intel Xeon).", "optB88-vdW single point on a slab in our DFT code, with a search for lower electronic states, 2 runs (72 to 77 atoms): 32 to 60 s each on 16 vCPUs (AMD EPYC, Intel Xeon).", "RPBE single point on a slab in our DFT code, with a search for lower electronic states, 2 runs (72 to 77 atoms): 26 to 142 s each on 16 vCPUs (AMD EPYC, Intel Xeon).", "searches for saddles and their ends with a learned potential, and not DFT (77 atoms): 7 s on one shared H100.", "rev-vdW-DF2 force constants of an adsorbate by finite differences in our DFT code (77 atoms): 524 s on 16 vCPUs (Intel Xeon)."]}